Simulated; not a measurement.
{"formula": "CaIr2Ge2", "space_group": "I4/mmm", "property": "phonon-limited electrical resistivity", "method": {"name": "Harmonic phonons and their coupling to the electrons by linear response in r²SCAN, without spin–orbit coupling, and then the Boltzmann equation, whose result our own script scales to the converged plasma energy", "program": "dft", "known_error": "In our tests it gave 0.35 to 1.6 times the measured resistivities of 37 compounds, and typically 0.85 times."}, "notes": ["The mesh of phonons stands for a supercell 12 Å wide. The electrons' smearing of 0.4 eV, with which the phonons were calculated, can hide a weak charge-density wave. For the sums over the Fermi surface, the phonons and their coupling were interpolated onto a much denser mesh.", "The resistivity that is given without an axis is the inverse of the conductivity's mean over directions, the mean free path is a mean too, and the plasma energy a root mean square.", "Spin–orbit coupling is left out, which may matter with Ir.", "In our tests on 20 superconductors, λ in r²SCAN was typically 1.5 times the value inferred from experiment."], "structure": {"cell": {"a": 4.16, "c": 10.355}, "sites": [["Ca", "2a", 0, 0, 0], ["Ir", "4d", 0, 0.5, 0.25], ["Ge", "4e", 0, 0, 0.375]], "relaxed_in": "r²SCAN", "starting_structure": "a calculated one from the Materials Project"}, "values": {"resistivity_300K_microohm_cm": 15, "resistivity_by_axis_300K_microohm_cm": {"a": 20, "c": 11}, "resistivity_rise_300K_percent_per_K": 0.36, "resistivity_77K_microohm_cm": 2.6, "resistivity_of_8nm_wire_along_best_of_three_axes_300K_microohm_cm": 25, "current_weighted_mean_free_path_300K_nm": 13, "drude_lifetime_300K_fs": 17, "electronic_thermal_conductivity_by_wiedemann_franz_300K_W_per_m_K": 47, "plasma_energy_eV": 4.3, "plasma_energy_by_axis_eV": {"a": 3.9, "c": 5.2}, "root_mean_square_fermi_speed_1e6_m_per_s": 0.72, "states_of_both_spins_at_fermi_level_per_eV_per_atom": 0.25, "electron_phonon_coupling_lambda": 0.24, "transport_electron_phonon_coupling": 0.25, "phonon_energy_below_which_half_of_the_transport_coupling_lies_meV": 14, "phonon_energy_below_which_half_of_the_resistivity_at_77K_lies_meV": 12}, "ground_state": {"method": "r²SCAN", "program": "dft", "energy_above_hull_meV_per_atom": 0, "magnetic_order": "none"}, "notes_on_the_results": {"notes": ["In μΩ cm, the resistivity is 1207 times the transport coupling, λ_tr, over the square of the plasma energy in eV, times 0.96 for how fully 300 K excites the phonons, and times 0.99 for the rest: the current favours the states that scatter least, and the bands change within kT of the Fermi level. The rise with temperature and the value at 77 K are by Ziman's formula, which at 77 K lay 10 to 80% above the full Boltzmann equation in our tests.", "The wire is a square one along c, the best of three directions at right angles, whose walls scatter every electron diffusely. Wires in other directions may differ: in our two tests on cubic metals, they gave up to 7% more in NiAl, and about twice as much in ReO₃.", "The mean free path isn't scaled to the converged plasma energy, and its convergence with the mesh for the Fermi surface wasn't checked. With an eighth of the points on the mesh for the Fermi surface, the resistivity comes out 3% higher, and changes by up to 3% along single directions, and the wire's differs by 3%. The full mesh's density of states is within 3% of the converged one. The phonons' own mesh wasn't refined. At q = (0.5, 0, 0.5) in the reciprocal axes of the cell that is given, where a distortion would double the primitive cell, the phonons are merely interpolated, so an instability there could be missed."]}, "run_times": {"this_property": ["r²SCAN single point, 2 runs (5 atoms): 5 s (128 k-points) and 10 s (972 k-points) on 4 vCPUs (AMD EPYC).", "r²SCAN relaxation (5 atoms, 512 k-points, 2 steps): 9 s on 4 vCPUs (AMD EPYC).", "r²SCAN DFPT electron–phonon coupling with its ground state, Boltzmann resistivity and Eliashberg equations (5 atoms, 432 k-points, 16-point q-mesh, 8,192-point fine k- and q-mesh): 31 min on 16 vCPUs (AMD EPYC).", "Together these used 8.3 vCPU-hours."]}}